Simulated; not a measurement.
{"formula": "Rb2ZnBr4", "space_group": "P2_1/c", "property": "large polarons", "method": {"name": "r²SCAN+rVV10, by Fröhlich's model and Feynman's solution of it, from the band masses, the Born charges and the vibrations at Γ, with the response to a field in r²SCAN", "program": "dft", "known_error": "In our tests on six simple semiconductors and halides, the electrons' coupling lay within 20% of the value that follows from measurements in five (listed by Devreese, arXiv:cond-mat/0004497) and was half of it in CuCl (whose measured phonon we took from memory), and holes, edges of d or f bands and compounds of Pb, Bi or Po weren't tested."}, "notes": ["Spin–orbit coupling is left out. Where an edge is made of the levels of Br, other than s levels, it can change that carrier's mass severalfold, and the other values change with the mass.", "Masses are in electron masses, at the polar phonons' energy from each band edge, and α is the Fröhlich coupling. The model leaves out short-range forces, which can trap a carrier whatever its α.", "The remaining notes are on the crystal's structure and ground state.", "The gap of a halide in r²SCAN+rVV10 is typically 25 to 35% too narrow, by our tests."], "caution": "Some of these results are doubtful; see the notes after them.", "structure": {"cell": {"a": 7.487, "b": 9.576, "c": 15.439, "beta": 120.88}, "sites": [["Rb", "4e", 0.1035, 0.0104, 0.3253], ["Rb", "4e", 0.3409, 0.1186, 0.1065], ["Zn", "4e", 0.3272, 0.7246, 0.0777], ["Br", "4e", 0.1012, 0.6875, 0.6332], ["Br", "4e", 0.2169, 0.6691, 0.4165], ["Br", "4e", 0.344, 0.0241, 0.5813], ["Br", "4e", 0.3304, 0.1897, 0.8041]], "relaxed_in": "r²SCAN+rVV10", "starting_structure": "a calculated one from the Materials Project"}, "values": {"electron_frohlich_coupling": null, "electron_polaron_binding_meV": null, "electron_polaron_mass_m_e": null, "hole_frohlich_coupling": null, "hole_polaron_binding_meV": null, "hole_polaron_mass_m_e": null, "mean_longitudinal_polar_phonon_meV": null}, "ground_state": {"method": "r²SCAN+rVV10", "program": "dft", "energy_above_hull_meV_per_atom": 0, "magnetic_order": "none"}, "notes_on_the_results": {"notes": ["A polar vibration is so soft that the coupling depends on small errors in the forces. The lowest polar one lies at 19 cm⁻¹, and its kinetic energy is 52% Br and 45% Rb. Adding (2.5 meV)² to the square of each vibration's energy changes the coupling by more than our limit of 8%.", "ε∞ is 2.83 and ε₀ is 6.22, and 1/ε∞ − 1/ε₀, as a mean over directions, is 0.191. The longitudinal polar modes that screen most lie between 7 and 29 meV. One mean stands for them only roughly. Of all this, only ε∞ counts as a value.", "Electrons, at Γ: the conductivity mass is 0.37, and α uses ⟨√m⟩² = 0.37. Summed over the polar modes, α is 3.84, and with a mean phonon of 13 meV the length √(ħ/2mω) is 27.7 Å. The polaron is bound by 54.7 meV, and its mass is 0.89. None of these numbers for the electrons counts as a value, since they rest on that soft vibration.", "Holes, at Γ: the conductivity mass is 1.3, and α uses ⟨√m⟩² = 2.4. Summed over the polar modes, α is 9.38, and with a mean phonon of 14 meV the length √(ħ/2mω) is 10.8 Å. The polaron is bound by 169 meV, and its mass is 790. With the band's anisotropy, the coupling is taken to add to the polaron's mass as α = 14.25 would in a round band. By direction and band, the masses run from about 0.52 to 15 or more, so one mass stands for them only roughly. The polaron's binding and mass are unsure, since so strongly coupled a carrier may well trap itself and hop, which a large polaron's model doesn't describe. None of these numbers for the holes counts as a value, since they rest on that soft vibration.", "The lowest vibration at Γ, at 12 cm⁻¹, is too near zero to tell whether the crystal would distort."]}, "run_times": {"this_property": ["r²SCAN+rVV10 finite-difference Γ-point phonons with their ground state (28 atoms, 12 k-points): 5.1 min on 16 vCPUs (AMD EPYC).", "r²SCAN DFPT permittivity and Born charges with their ground state (28 atoms, 12 k-points, further k-points of its own for the field's response): 35 s on 16 vCPUs (AMD EPYC).", "r²SCAN+rVV10 single point with band energies (28 atoms, 12 k-points, bands at 105 k-points): 46 s on 16 vCPUs (AMD EPYC).", "Together these used 1.7 vCPU-hours."]}}